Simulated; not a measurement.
{"formula": "Li3Co3FeO8", "space_group": "C2/m", "property": "relaxed structure and formation energy", "method": {"name": "r²SCAN+U (U = 2.3 eV on Co and 2.5 eV on Fe)", "program": "dft", "known_error": "On oxides and halides with a U in our tests, it missed measured formation enthalpies by 0.03 eV per atom and volumes by 1% on average. Its competing phases and elements may have used any of our builds. Put on one zero, their energies agreed within 0.13 meV per atom in nine of ten, but about one magnetic run in fifty ended in another state."}, "notes": ["A learned potential took the relaxation's first steps, and DFT finished it. No distortion of lower symmetry was looked for, except any that an order of spins or orbitals brings, so the crystal may be unstable against one.", "The hull is built from a list of measured and predicted phases of these elements, in the same method. Most of those were relaxed by a learned potential and then loosely by DFT, which in a few left the potential's cell as it was.", "The energies of the metals with a U, and of O₂, F₂ and Cl₂, each have a shift that is fitted to measured formation enthalpies.", "A label such as Li1 counts that element's sites, in the structure's order.", "The formation energy is relative to bcc Li, Co's fitted energy, Fe's fitted energy and O₂'s fitted energy.", "The relaxed crystal is itself among the listed phases, one from the Materials Project.", "Its gap is called direct or indirect in the zone of the magnetic cell, which is twice as large as the crystal's primitive cell and folds its bands.", "In our tests on oxides, the gap in r²SCAN with a U missed measured ones by 0.5 eV on average, and was about as often too wide as too narrow.", "r²SCAN+U can choose the wrong magnetic order, or give one to a crystal that really has none."], "caution": "Some of these results are doubtful; see the notes after them.", "structure": {"cell": {"a": 9.741, "b": 5.564, "c": 5.699, "beta": 123.72}, "sites": [["Li", "2a", 0, 0, 0], ["Li", "4e", 0.25, 0.25, 0], ["Co", "2c", 0, 0, 0.5], ["Co", "4f", 0.25, 0.25, 0.5], ["Fe", "2d", 0, 0.5, 0.5], ["O", "4i", 0.2328, 0, 0.7118], ["O", "4i", 0.2632, 0, 0.2818], ["O", "8j", 0.013, 0.2517, 0.2877]], "relaxed_in": "r²SCAN+U (U = 2.3 eV on Co and 2.5 eV on Fe)", "before_relaxation": {"source": "a calculated one from the Materials Project", "space_group": "C2/m", "cell": {"a": 10.206, "b": 5.818, "c": 5.924, "beta": 124.72}, "sites": [["Li", "2a", 0, 0, 0], ["Li", "4e", 0.25, 0.25, 0], ["Co", "2c", 0, 0, 0.5], ["Co", "4f", 0.25, 0.25, 0.5], ["Fe", "2d", 0, 0.5, 0.5], ["O", "4i", 0.2235, 0, 0.7109], ["O", "4i", 0.2538, 0, 0.2766], ["O", "8j", 0.0048, 0.2365, 0.2809]]}}, "values": {"formation_energy_eV_per_atom": -1.578, "energy_above_hull_meV_per_atom": 65, "band_gap_eV": 1.46, "gap_is_direct": true, "least_direct_gap_eV": 1.46, "density_g_per_cm3": 4.93, "volume_Å3_per_atom": 8.56, "magnetic_order": "antiferromagnetic", "kind_of_order_is_decided_in_this_method": true, "net_moment_μB_per_formula_unit": 0.0, "dimensions_of_bonding": 3, "is_polar": false, "nearest_neighbours_Å": {"Co–O": 1.89, "Fe–O": 1.89, "Li–O": 2.07}, "neighbours": {"Li1 and Li2": "6 O at 2.07 to 2.14 Å [LiO₆ octahedron, angles 82 to 98°]", "Co1 and Co2": "6 O at 1.89 to 1.92 Å [CoO₆ octahedron, angles 85 to 95°]", "Fe": "6 O (4 at 1.89 and 2 at 1.92 Å) [FeO₆ octahedron, angles 86 to 94°]", "O1": "3 Co (1 at 1.89 and 2 at 1.91 Å) and 2 Li at 2.09 Å", "O2": "2 Co at 1.92 Å, 1 Fe at 1.92 Å and 3 Li (2 at 2.07 and 1 at 2.14 Å)", "O3": "1 Fe at 1.89 Å, 2 Co at 1.90 and 1.92 Å and 2 Li at 2.11 and 2.14 Å"}, "shortest_distances_of_other_pairs_Å": {"Li–Li": 2.78, "Co–Co": 2.78, "Co–Fe": 2.78, "Li–Co": 2.85, "Li–Fe": 2.88}, "lowest_mixture_of_other_formulas": [{"formula": "LiCoO2", "space_group": "R-3m", "share_of_atoms": 0.747, "formation_energy_eV_per_atom": -1.699, "structure_is_from": "the Materials Project"}, {"formula": "LiFe5O8", "space_group": "P4_332", "share_of_atoms": 0.187, "formation_energy_eV_per_atom": -1.789, "structure_is_from": "the Materials Project"}, {"formula": "O2", "share_of_atoms": 0.036}, {"formula": "Co3O4", "space_group": "Fd-3m", "share_of_atoms": 0.031, "formation_energy_eV_per_atom": -1.309, "structure_is_from": "the Materials Project"}], "energy_above_that_mixture_meV_per_atom": 65}, "notes_on_the_results": {"notes": ["Through its 6 O, Li1 shares edges with 4 Li and 6 Co, and corners with 6 Fe. Through its 6 O, Li2 shares edges with 4 Li, 4 Co and 2 Fe, and corners with 6 Co. Through its 6 O, Co1 shares edges with 6 Li, 4 Co and 2 Fe. Through its 6 O, Co2 shares edges with 4 Li, 4 Co and 2 Fe, and corners with 6 Li. Through its 6 O, Fe shares edges with 4 Li and 6 Co, and corners with 6 Li.", "Another structure of this formula, one from the Materials Project in space group R-3m, lies 12 meV per atom below the crystal. That structure has a formation energy of −1.590 eV per atom and 8.6 Å³ per atom, and is listed with 15 atoms in its primitive cell. On its own mesh of k-points, that structure's gap is 1.9 eV in r²SCAN+U (a full calculation may find another magnetic order, and a gap that differs by about 1 eV).", "Occupations of the d shells' natural orbitals, out of 1 for each spin, with U = 2.3 eV on Co and 2.5 eV on Fe: Co1, 0.99 × 2, 0.98, 0.35, 0.34 in both spins; Co2, 1.00, 0.99 × 2, 0.34, 0.32 in both spins; Fe, majority 1.00 × 3, 0.54, 0.52 and minority 0.99, 0.40, 0.34, 0.14, 0.12.", "The electrons with a U may settle in several states, and this is the lowest that a search found in this cell."]}, "run_times": {"relaxation_and_ground_state": ["The learned potential PET-OMat, first guess at the structure, which DFT may not use (15 atoms): 7 s on 4 vCPUs (Intel Xeon).", "r²SCAN+U single point, 16 runs: from 15 s (15 atoms, 4×4×4 k-mesh, light settings) to 1.7 min (15 atoms, 4×4×4 k-mesh, spin-polarised) on 4 vCPUs (Intel Xeon), summing to 13 min.", "r²SCAN+U single point, 15 runs (spin-polarised): from 8 s (15 atoms, 200 k-points, light settings) to 61 s (30 atoms, 192 k-points) on 16 vCPUs, summing to 5.5 min.", "r²SCAN+U search for the lowest filling of the orbitals, 3 runs (spin-polarised, light settings): from 2.0 min (30 atoms, 12 k-points) to 25 min (15 atoms, 16 k-points) on 4 vCPUs (Intel Xeon), summing to 40 min.", "r²SCAN+U relaxation, 2 runs (15 atoms, 5×5×5 k-mesh, spin-polarised): 20 s (7 steps) and 53 s (8 steps) on 16 vCPUs (Intel Xeon).", "r²SCAN+U single point, 2 runs (15 atoms, 4×4×4 k-mesh, spin-polarised): 1.8 to 2.2 min each on 4 vCPUs (Intel Xeon).", "r²SCAN+U single point with band energies, 3 runs (30 atoms, 192 k-points, spin-polarised): from 80 s (bands at 15 k-points) to 3.0 min (bands at 154 k-points) on 16 vCPUs (Intel Xeon), summing to 5.8 min.", "Together these used 7.2 vCPU-hours."]}}